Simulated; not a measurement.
{"formula": "HoSe", "space_group": "Fm-3m", "property": "surface energy and work function", "of": {"face": "(1 1 0)", "termination": "HoSe, with HoSe at 2.02 Å beneath it as cut"}, "method": {"name": "r²SCAN on a slab", "program": "our DFT code", "known_error": "In our r²SCAN tests, work functions were 0.2 eV too low on average and up to 0.7 (37 faces of 16 crystals), and five elements' mean surface energies within 21% of measurement; compounds' are untested."}, "notes": ["The surface stress is rough: in our test on one face of a metal, it went from 0.8 to 1.9 N/m with the mesh and the thickness.", "The cut breaks 17.4 Ho–Se (2.85 Å) bonds per nm², for the two new faces together.", "The slab is bare and stoichiometric. A learned potential (PET-OMat) chose its cut and starting positions, from which r²SCAN relaxed it. A reconstruction may have been missed, and no other thickness was tried.", "The remaining notes are on the crystal's structure and ground state.", "A real form can lie above another if it is made at high pressure or temperature. DFT can also misrank two forms, as r²SCAN puts rutile above anatase, and hcp Co above bcc.", "Ho is calculated as trivalent, with its 4f electrons held in the core, so their moment and levels are left out. Its PAW file is pslibrary's, regenerated with an added f projector that was set by agreement with VASP."], "caution": "The crystal's structure or ground state is in some doubt; see the notes after the results.", "structure": {"cell": {"a": 5.701}, "sites": [["Ho", "4a", 0, 0, 0], ["Se", "4b", 0.5, 0.5, 0.5]], "relaxed_in": "r²SCAN", "starting_structure": "a measured one from the Crystallography Open Database", "slab": {"atoms": 16, "thickness_A": 16.1, "surface_cell": {"a": 4.03, "b": 5.7, "gamma": 90.0}}}, "values": {"surface_energy_J_per_m2": 0.97, "work_function_eV": 2.94, "tensile_surface_stress_averaged_over_directions_N_per_m": 1.3, "outer_atoms_move_out_from_slab_middle_A": {"Ho": -0.21, "Se": 0.12}}, "ground_state": {"method": "r²SCAN", "program": "our DFT code", "energy_above_hull_meV_per_atom": 7, "magnetic_order_without_4f_moments": "none"}, "notes_on_the_results": {"notes": ["Another cut of this face gives 0.84 J/m².", "The remaining notes are on the crystal's structure and ground state.", "The crystal lies 7 meV per atom above another structure of this formula, one from OQMD in space group P6_3/mmc."]}, "run_times": {"this_property": ["The learned potential PET-OMat, first guess at the structure, which DFT may not use (2 atoms): 8 s on 4 vCPUs (Intel Xeon).", "The learned potential PET-OMat, screening and relaxations of candidate slabs, 3 runs (at most 112 atoms): from 22 s (1 face) to 43 s (7 faces) on 16 vCPUs, summing to 99 s.", "Our DFT code, r²SCAN relaxation in a fixed cell, 5 runs (cell with vacuum): from 11 s (10 atoms, 81 k-points, 5 steps) to 61 s (32 atoms, 35 k-points, 7 steps) on 16 vCPUs (AMD EPYC), summing to 2.6 min.", "Our DFT code, r²SCAN single point, 7 runs: from 25 s (2 atoms, 4,508 k-points) to 68 s (4 atoms, 2,240 k-points) on 4 vCPUs (AMD EPYC), summing to 5.1 min.", "Our DFT code, r²SCAN single point, 3 runs (cell with vacuum): from 26 s (16 atoms, 140 k-points) to 56 s (32 atoms, 70 k-points) on 16 vCPUs, summing to 1.9 min.", "Together these used 2.0 vCPU-hours.", "These runs were for 5 cuts of its faces together."]}}